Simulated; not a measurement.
{"formula": "RbCaInBr6", "space_group": "P-31c", "property": "spin–orbit splittings at the band edges", "method": {"name": "r²SCAN with spin–orbit coupling", "program": "dft", "known_error": "In our tests on 11 semiconductors with no atom heavier than tellurium, r²SCAN's split-off energies were typically 5% under the measured ones (in Carrier and Wei, arXiv:cond-mat/0403409), while its gaps are usually too narrow, and its spin splittings have had only one test against measurement (Sakano et al., arXiv:1205.3005)."}, "notes": ["The bands, and so the gap, were made self-consistent with spin–orbit coupling, with no atom moved.", "The crystal has an inversion, which with time reversal keeps every level twofold, so no band's spins are split.", "The remaining notes are on the crystal's structure and ground state.", "The gap of a halide in r²SCAN+rVV10 is typically 25 to 35% too narrow, by our tests."], "structure": {"cell": {"a": 7.253, "c": 14.361}, "sites": [["Rb", "2b", 0, 0, 0], ["Ca", "2c", "1/3", "2/3", 0.25], ["In", "2d", "2/3", "1/3", 0.25], ["Br", "12i", 0.0199, 0.3822, 0.6393]], "relaxed_in": "r²SCAN+rVV10", "starting_structure": "a calculated one from the Alexandria database"}, "values": {"r²SCAN_gap_without_the_coupling_eV": 3.45, "r²SCAN_gap_with_the_coupling_eV": 3.34, "valence_top_at": "Γ", "conduction_bottom_at": "Γ", "valence_spin_splitting_meV": 0, "valence_spin_splitting_coefficient_α_eV_Å": 0, "conduction_spin_splitting_meV": 0, "conduction_spin_splitting_coefficient_α_eV_Å": 0}, "ground_state": {"method": "r²SCAN+rVV10", "program": "dft", "energy_above_hull_meV_per_atom": 28, "magnetic_order": "none"}, "notes_on_the_results": {"notes": ["Without the coupling, neither edge is a threefold level that lies clear of the other bands, so no split-off energy is given."]}, "run_times": {"this_property": ["r²SCAN single point, 2 runs (18 atoms): 12 s (32 k-points) and 26 s (75 k-points) on 4 vCPUs.", "r²SCAN single point with band energies (18 atoms, 32 k-points, bands at 29 k-points): 11 s on 16 vCPUs (Intel Xeon).", "r²SCAN single point with band energies (18 atoms, 32 k-points, bands at 9 k-points): 27 s on 4 vCPUs (Intel Xeon).", "r²SCAN+SOC single point with band energies (18 atoms, 32 k-points, with a search for the band edges over many further k-points): 14 s on 16 vCPUs (AMD EPYC).", "Together these used 11 vCPU-minutes."]}}